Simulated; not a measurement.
{"formula": "Ag2SiF7", "space_group": "C2/c", "property": "altermagnetism and spin splitting", "method": {"name": "r²SCAN+rVV10", "program": "dft", "known_error": "Its classing of a given order agreed with a second analysis for all 137 antiferromagnets in our tests, so it is as sure as the calculated order and structure."}, "notes": ["The remaining notes are on the crystal's structure and ground state.", "r²SCAN+rVV10 can choose the wrong magnetic order, or give one to a crystal that really has none."], "caution": "The crystal's structure or ground state is in some doubt; see the notes after the results.", "values": {"is_altermagnet": false, "largest_spin_moment_within_a_sphere_μB": 0.26, "best_other_order_less_best_altermagnet_meV_per_magnetic_atom": -1.5}, "structure": {"cell": {"a": 11.412, "b": 7.179, "c": 7.616, "beta": 129.75}, "sites": [["Ag", "8f", 0.1943, 0.1586, 0.3079], ["Si", "4e", 0, 0.7374, 0.25], ["F", "4e", 0, 0.2461, 0.25], ["F", "8f", 0.1029, 0.086, 0.9497], ["F", "8f", 0.106, 0.4196, 0.956], ["F", "8f", 0.1215, 0.2493, 0.6954]], "relaxed_in": "r²SCAN+rVV10", "starting_structure": "a calculated one from the Alexandria database"}, "ground_state": {"method": "r²SCAN+rVV10", "program": "dft", "energy_above_hull_meV_per_atom": 74, "magnetic_order": "antiferromagnetic"}, "notes_on_the_results": {"notes": ["In the calculated order, spins are parallel out to 2.67 Å, and opposed in all of the Ag–Ag pairs at 3.93 Å and in none at 4.09 Å. The real crystal's pattern can be another.", "It isn't an altermagnet, since a translation takes one spin's atoms to the other's, which makes the two spins' bands the same at every k-point. Of the orders that were searched, the best altermagnet lies 1.5 meV per Ag higher. That compares the best order of each sort on the structure and k-points of the search's rougher runs, and so leaves out what each gains by relaxing.", "The remaining notes are on the crystal's structure and ground state.", "The crystal's strongest bonds, judged by their lengths, formed layers before its relaxation, and now form a three-dimensional network.", "In r²SCAN+rVV10, a gap as narrow as this crystal's is often half the real one, or less."]}}